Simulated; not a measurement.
{"guest": "Ru", "face": "MnP-type RhSi(011)", "about": "Ru in place of Rh, from the face inwards. That bears on whether it gathers at the face of a growing film of RhSi, or is buried in it. The face was cut from the crystal with a = 5.57, b = 3.11, c = 6.39 Å, with Si outermost.", "method": "Plane-wave PAW DFT in VASP 6.6.1, with its usual datasets at 450 eV. rev-vdW-DF2 made the structures, from the proposals of the learned potential PET-MAD. RPBE, BEEF-vdW and r²SCAN+rVV10 are single points on those, with all lengths scaled to each one's own lattice. The face is an ideal one, in a small cell with no other defect, and energies are electronic unless they say otherwise. The slab is Rh32Si32, 9.8 Å thick with its lowest 20 atoms held, in a cell of 0.79 nm² by 23.6 Å. Its k-mesh is 3×3 for structures and 4×4 shifted for energies, which are extrapolated from a Gaussian smearing of 0.2 eV, and have a dipole correction. The slab's runs have no spin, and each state was tested for a magnet from one start in rev-vdW-DF2. Against rev-vdW-DF2's, lengths are +0.8% in RPBE, +0.5% in BEEF-vdW, -0.5% in r²SCAN+rVV10. The guest is counted from solid Ru, and the atom that it replaces from solid Rh, which needn't be in equilibrium with this compound.", "search": "One Rh atom was replaced in each of 3 of its planes. At each site, PET-MAD relaxed 32 starts up to 1.5 Å off the site, and DFT the lowest one or two that stayed within 2.4 Å of it and left the other atoms on theirs. Any structure in which whole planes of the film had slid was set aside, even if lower, since these values are for the unfaulted film. The guest may be lower between the atoms, on top of the face, or where a neighbour has filled the site, none of which is sought here, and nor is any barrier.", "known_errors": ["Our check against measurements, mostly quoted ones, had only lone atoms in pure metals, with no halogen and only two on a lattice site. It added the interstitials' zero-point energies. For the deepest H's energy against the enthalpy of solution in the bulk, in 14 cases (H), rev-vdW-DF2 was off by a mean 0.11 eV (24% of their mean size), and by 21% in the changes between them, which met our mark. The first figure is 42% in RPBE, 52% in BEEF-vdW and 23% in r²SCAN+rVV10. For the face's state against the deepest, beside the enthalpy of segregation, in 15 cases (C, S, Si and H), rev-vdW-DF2 was off by a mean 0.29 eV (23% of their mean size), and by 56% in the changes between them, which missed our mark. The first figure is 25% in RPBE, 25% in BEEF-vdW and 30% in r²SCAN+rVV10. Those on a lattice site were off by 0.70 eV (50%) and 0.75 eV (79%), against measurements that we had marked beforehand as weak.", "In random samples, the differences between a case's states and tops moved by a mean 0.01 eV (1% of their mean size) and at most 0.10 eV, in 174 cases, with two more k-points each way in rev-vdW-DF2. Lone atoms' formation energies then moved by a mean 0.01 eV (1% of their mean size) and at most 0.14 eV, in 171 cases. The Bader charges' grid wasn't tested.", "Our DFT code, a second code with its own datasets, differed on the energies between states and tops by a mean 0.02 eV (1% of their mean size) and at most 0.14 eV, in 122 cases, and in r²SCAN+rVV10 by a mean 0.02 eV (1% of their mean size) and at most 0.15 eV, in 122 cases. It didn't repeat the formation energies.", "On lattice sites, a larger slab moved those differences in rev-vdW-DF2 by a mean 0.11 eV (13% of their mean size) and at most 0.53 eV, in 18 cases, and the formation energies by a mean 0.09 eV (5% of their mean size) and at most 0.59 eV, in 20 cases.", "Between the atoms, a larger slab moved those differences in rev-vdW-DF2 by a mean 0.08 eV (4% of their mean size) and at most 0.37 eV, in 9 cases, and the formation energies by a mean 0.05 eV (4% of their mean size) and at most 0.20 eV, in 9 cases.", "With three times the starts, on the same potential, 1 of 119 states and 1 of 15 tops were new or over 0.05 eV lower."], "sites": [{"site_under_the_outermost_atoms_Å": 0.5, "the_guest_lies": "in the site", "formation_energy_eV": {"rev-vdW-DF2": 0.88, "RPBE": 0.84, "BEEF-vdW": 0.8, "r²SCAN+rVV10": 0.89, "range": "0.09 eV, 11% of their mean size", "signs": "agree"}, "energy_over_that_at_3.3_Å_eV": {"rev-vdW-DF2": 0.27, "RPBE": 0.26, "BEEF-vdW": 0.27, "r²SCAN+rVV10": 0.29, "range": "0.03 eV, 11% of their mean size", "signs": "agree"}, "in_rev-vdW-DF2": {"move_off_the_site_Å": 0.03, "height_over_the_clean_face's_outermost_atoms_Å": -0.51, "nearest_neighbours_Å": {"Si": [2.34, 2.36, 2.36, 2.41, 2.44], "Rh": [2.82]}, "bader_charge_e": -0.82, "largest_move_of_a_film_atom_Å": 0.05, "it_and_its_neighbours_Å": "Ru 0.00 0.00 -0.51; Si -0.18 -1.19 -2.52; Si 0.98 -2.08 0.01; Si -2.26 -0.48 -0.02; Si -0.15 2.25 -1.37; Si 2.24 -0.43 -1.38; Rh -1.26 -2.52 -0.77"}}, {"site_under_the_outermost_atoms_Å": 0.8, "the_guest_lies": "in the site", "formation_energy_eV": {"rev-vdW-DF2": 0.8, "RPBE": 0.77, "BEEF-vdW": 0.73, "r²SCAN+rVV10": 0.8, "range": "0.07 eV, 9% of their mean size", "signs": "agree"}, "energy_over_that_at_3.3_Å_eV": {"rev-vdW-DF2": 0.19, "RPBE": 0.19, "BEEF-vdW": 0.2, "r²SCAN+rVV10": 0.2, "range": "0.01 eV, 5% of their mean size", "signs": "agree"}, "in_rev-vdW-DF2": {"move_off_the_site_Å": 0.07, "height_over_the_clean_face's_outermost_atoms_Å": -0.84, "nearest_neighbours_Å": {"Si": [2.37, 2.39, 2.39, 2.39, 2.43], "Rh": [2.81]}, "bader_charge_e": -0.73, "largest_move_of_a_film_atom_Å": 0.04, "it_and_its_neighbours_Å": "Ru 0.00 0.00 -0.84; Si -2.17 0.51 -0.02; Si 2.27 0.47 -1.39; Si -1.00 -1.33 -2.55; Si 0.16 -2.23 0.00; Si -0.90 2.19 -1.36; Rh -2.12 -1.82 -0.53"}}, {"site_under_the_outermost_atoms_Å": 3.3, "the_guest_lies": "in the site", "formation_energy_eV": {"rev-vdW-DF2": 0.61, "RPBE": 0.58, "BEEF-vdW": 0.53, "r²SCAN+rVV10": 0.6, "range": "0.08 eV, 14% of their mean size", "signs": "agree"}, "in_rev-vdW-DF2": {"move_off_the_site_Å": 0.04, "height_over_the_clean_face's_outermost_atoms_Å": -3.31, "nearest_neighbours_Å": {"Si": [2.4, 2.43, 2.44, 2.44, 2.45, 2.52], "Rh": [2.86, 2.87]}, "bader_charge_e": -0.7, "largest_move_of_a_film_atom_Å": 0.11, "it_and_its_neighbours_Å": "Ru 0.00 0.00 -3.31; Si 1.26 0.37 -5.32; Si -0.07 2.31 -2.58; Si 2.29 -0.44 -2.61; Si 0.98 -2.04 -4.24; Si -2.23 -0.42 -4.23; Si -1.07 -1.29 -1.43; Rh -1.29 -2.54 -3.54; Rh 2.17 1.87 -3.53"}}], "run_times": ["rev-vdW-DF2 single points on a crystal at several volumes in VASP, 3 runs (1 to 8 atoms): 361 to 872 s each on 16 vCPUs (AMD EPYC).", "RPBE single points on a crystal at several volumes in VASP, 3 runs (1 to 8 atoms): 28 to 295 s each on 16 vCPUs (AMD EPYC, Intel Xeon).", "BEEF-vdW single points on a crystal at several volumes in VASP, 3 runs (1 to 8 atoms): 242 to 846 s each on 16 vCPUs (AMD EPYC, Intel Xeon).", "r²SCAN+rVV10 single points on a crystal at several volumes in VASP, 3 runs (1 to 8 atoms): 82 to 819 s each on 16 vCPUs (AMD EPYC).", "a search with the learned potential PET-MAD, 4 runs (64 atoms): 36 to 59 s each on 16 vCPUs (AMD EPYC).", "rev-vdW-DF2 relaxation of a slab in VASP, with the learned potential PET-MAD choosing the steps, 5 runs (64 atoms): 844 to 1,040 s each on 16 vCPUs (AMD EPYC, Intel Xeon).", "rev-vdW-DF2 single point on a slab in VASP, with Bader's charges by critic2, 4 runs (64 atoms): 568 to 863 s each on 16 vCPUs (AMD EPYC, Intel Xeon).", "RPBE, BEEF-vdW and r²SCAN+rVV10 single points on a slab in VASP, 4 runs (64 atoms): 2,163 to 3,273 s each on 16 vCPUs (AMD EPYC).", "rev-vdW-DF2 test for spin in VASP, 4 runs (64 atoms): 1,634 to 3,996 s each on 16 vCPUs (AMD EPYC)."]}